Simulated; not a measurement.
{"formula": "CaMg2Au2Ga2", "space_group": "R-3m", "property": "orbital make-up of the electronic states", "method": {"name": "r²SCAN, with Löwdin's projections of the states", "program": "our DFT code", "known_error": "In our tests on 61 crystals, our DFT code and VASP agreed within 0.05 eV on a centre and 1 point on a share nine times in ten, but another choice of orbitals often changes a share by 10 to 60% of itself, and typically moves a centre by 0.1 eV, or by 0.3 for an early metal's d and 0.7 for a metal's p."}, "notes": ["Our DFT code projects the states on free atoms' orbitals, made orthogonal by Löwdin's method, and our own script averages over energy, so counts and shares are approximate.", "A shell's centre is the mean energy of the middle 80% of its filled states, over all its element's atoms, and its marks are the means around their 10% and 90% points. Its count includes its share of the bonds, so a formally empty shell has one too.", "Energies are from the Fermi level, and states are counted down to −12 eV, or −17 for Ga 4s and Ga 4p. A shell may have gaps between its marks, so its centre is a mean and needn't be a level. Weight in a distant band can pull a mark far out, and the centre too.", "Densities of states are of both spins, and are converged to about 5%, except beside narrow peaks and in dips. Those at the Fermi level are averaged over about 0.1 eV, so beside a steep edge they take in its tail.", "The rest of the states lies in shells that aren't named, such as most elements' outer s, or in no orbital, as between the atoms. Most metals' empty p shells aren't projected on, so their neighbours' counts and shares take in part of that weight.", "The empty d shell of Ca is projected on for the shares, and not for the counts.", "The d shell of Ca is wide enough to take in part of the neighbours' states, so its weight at the Fermi level can be too high.", "These states are calculated without spin–orbit coupling, which would split Au 5d."], "structure": {"cell": {"a": 4.457, "c": 25.087}, "sites": [["Ca", "3a", 0, 0, 0], ["Mg", "6c", 0, 0, 0.1334], ["Au", "6c", 0, 0, 0.2457], ["Ga", "6c", 0, 0, 0.4108]], "relaxed_in": "r²SCAN", "starting_structure": "a calculated one from the Alexandria database"}, "values": {"filled_shells": {"Au 5d": {"electrons_per_atom": 9.7, "centre_eV": -5.33, "lower_mark_eV": -6.1, "upper_mark_eV": -4.5}, "Ga 4s": {"electrons_per_atom": 1.6, "centre_eV": -6.43, "lower_mark_eV": -8.7, "upper_mark_eV": -2.0}, "Ga 4p": {"electrons_per_atom": 3.0, "centre_eV": -2.61, "lower_mark_eV": -6.1, "upper_mark_eV": -0.4}}, "states_at_the_fermi_level_per_eV_per_atom": 0.36, "mean_states_per_eV_per_atom_in_ranges_from_the_fermi_level": {"−1.5 to 0 eV": 0.39, "−0.3 to 0 eV": 0.38, "0 to 0.3 eV": 0.32, "0 to 1.5 eV": 0.31}, "shares_at_the_fermi_level_percent": {"Ga 4p": 46, "Ca 3d": 15, "Au 5d": 6, "Ga 4s": 3, "the rest": 30}, "states_at_the_fermi_level_per_eV_per_atom_of_its_element": {"Ca 3d": 0.38, "Au 5d": 0.073, "Ga 4s": 0.033, "Ga 4p": 0.58}}, "ground_state": {"method": "r²SCAN", "program": "our DFT code", "energy_above_hull_meV_per_atom": 33, "magnetic_order": "none"}, "notes_on_the_results": {"notes": ["Within 1.5 eV of the Fermi level the density of states, per eV and atom and averaged over about 0.1 eV, is highest (0.45) at +0.65 eV. It stays above half of that from −2.53 to +1.18 eV, which reaches beyond those 1.5 eV. Within 1.5 eV of the Fermi level it is lowest (0.14) at +1.45 eV."]}, "run_times": {"this_property": ["Our DFT code, r²SCAN single point with density of states, 2 runs (7 atoms, 9×9×9 k-mesh, 17×17×17 k-mesh for the density of states): 21 to 22 s each on 16 vCPUs (AMD EPYC).", "Of these, the runs added for the analysis of the shells (methods run: r²SCAN) used 5.9 vCPU-minutes.", "Of these, the runs added for the analysis of the Fermi level (methods run: r²SCAN) used 5.6 vCPU-minutes.", "A calculation may also rest on runs that weren't added for it."]}}